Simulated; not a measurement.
{"formula": "Zn9Mn3(PO4)8", "space_group": "P-1", "property": "magnetic ground state among collinear orders", "method": {"name": "r²SCAN+U (U = 1.7 eV on Mn)", "program": "dft", "known_error": "On oxides and halides with a U in our tests, it told rightly whether a magnet has a net moment or is an antiferromagnet in 158 of 184, missed measured ordered moments by 0.3 μB on average, and gave an order to 10 of 11 that really have none. Its competing phases and elements may have used any of our builds. Put on one zero, their energies agreed within 0.13 meV per atom in nine of ten, but about one magnetic run in fifty ended in another state."}, "notes": ["The moments are spins alone, and a site's is that within a sphere whose radius is about 0.4 of its atom's shortest bond.", "A label such as Mn1 counts that element's sites, in the structure's order.", "In our tests on oxides of divalent Mn or Ni, the gap in r²SCAN with a U was mostly too narrow, by up to 1.8 eV."], "caution": "Some of these results are doubtful; see the notes after them.", "values": {"magnetic_order": "ferrimagnetic", "kind_of_order_is_decided_in_this_method": false, "net_moment_μB_per_formula_unit": 5.0, "magnetisation_T": 0.089, "site_moments_μB": {"Mn1": 4.21, "Mn2": 4.23, "Mn3": -4.21}, "list_of_orders": [{"order": "the ground state's order (spins opposed in none of the Mn1–Mn1 pairs at 5.05 Å, all of the Mn2–Mn3 pairs at 6.11 Å and all of the Mn1–Mn3 pairs at 6.12 Å)", "energy_meV_per_magnetic_atom": -1.2}, {"order": "spins opposed in all of the Mn1–Mn1 pairs at 5.05 Å, all of the Mn2–Mn3 pairs at 6.11 Å and all of the Mn1–Mn3 pairs at 6.12 Å", "energy_meV_per_magnetic_atom": -1.0}, {"order": "spins opposed in none of the Mn1–Mn1 pairs at 5.05 Å, half of the Mn2–Mn3 pairs at 6.11 Å and all of the Mn1–Mn3 pairs at 6.12 Å", "energy_meV_per_magnetic_atom": -0.9}, {"order": "parallel spins", "energy_meV_per_magnetic_atom": 0}]}, "structure": {"cell": {"a": 5.054, "b": 11.42, "c": 11.435, "alpha": 97.07, "beta": 93.26, "gamma": 93.27}, "sites": [["Zn", "1a", 0, 0, 0], ["Zn", "2i", 0.0665, 0.2423, 0.8814], ["Zn", "2i", 0.0778, 0.7428, 0.3749], ["Zn", "2i", 0.4163, 0.1216, 0.2581], ["Zn", "2i", 0.422, 0.6237, 0.7565], ["Mn", "1e", 0.5, 0.5, 0], ["Mn", "1f", 0.5, 0, 0.5], ["Mn", "1g", 0, 0.5, 0.5], ["P", "2i", 0.0368, 0.0025, 0.7002], ["P", "2i", 0.0347, 0.5011, 0.1954], ["P", "2i", 0.4655, 0.3032, 0.4993], ["P", "2i", 0.4749, 0.8076, 0.9961], ["O", "2i", 0.0436, 0.1393, 0.7246], ["O", "2i", 0.0435, 0.6381, 0.219], ["O", "2i", 0.0632, 0.0519, 0.1909], ["O", "2i", 0.0685, 0.5518, 0.6955], ["O", "2i", 0.1621, 0.0431, 0.4029], ["O", "2i", 0.1602, 0.5452, 0.9085], ["O", "2i", 0.1828, 0.3286, 0.5338], ["O", "2i", 0.1958, 0.8364, 0.0338], ["O", "2i", 0.3179, 0.4667, 0.1704], ["O", "2i", 0.3184, 0.9688, 0.6719], ["O", "2i", 0.3237, 0.0894, 0.9619], ["O", "2i", 0.3389, 0.5928, 0.4553], ["O", "2i", 0.431, 0.8057, 0.4472], ["O", "2i", 0.4247, 0.3015, 0.9495], ["O", "2i", 0.4566, 0.2784, 0.3626], ["O", "2i", 0.4582, 0.78, 0.8597]], "relaxed_in": "r²SCAN+U (U = 1.7 eV on Mn)", "starting_structure": "a calculated one from the Materials Project"}, "ground_state": {"method": "r²SCAN+U", "program": "dft", "energy_above_hull_meV_per_atom": 1}, "notes_on_the_results": {"notes": ["By their coarse meshes of k-points, the list's energies can be several meV off.", "The magnetic order is undecided, since the lowest states are too close to rank with confidence. One of them has opposed spins and no net moment, and the values are for another. Spins are parallel out to 5.05 Å, and opposed in all of the Mn2–Mn3 pairs at 6.11 Å and in all of the Mn1–Mn3 pairs at 6.12 Å.", "This is the lowest state found from 19 collinear starts. The list's distances and energies, per Mn, are from rougher runs with fewer k-points, on the structure relaxed from parallel spins. With the full k-points, and relaxed only where that promised a gain, this state lies 1.2 meV per Mn below parallel spins. Relaxing this order promised next to no gain, so its structure is the one to which the parallel start relaxed. In the rougher runs, an opposed order at −1.0 meV per Mn has a gap in r²SCAN+U that is 0.22 eV wider than parallel spins'. The list leaves out further states, from −0.9 up."]}}